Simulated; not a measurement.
{"fragment": "AlH3Cl", "formula": "AlH3Cl", "face": "θ-CuAl₂(101)", "about": "Part of a network of reactions for the thermal atomic layer deposition of CuAl2 on itself. The slab was cut from the crystal at rev-vdW-DF2's lattice (a = 6.044, c = 4.870 Å), and is 6.3 Å thick, with its lowest 42% of atoms held and Al and Cu outermost. In rev-vdW-DF2 its surface energy is 20% above that of the lowest face that was tried, (001), at chemical potentials midway between those of the film's equilibria with its two neighbouring solids. In rev-vdW-DF2's tests of this slab with Cl, CO and an adatom, a finer k-mesh than the energies' moved an energy of adsorption by up to 0.03 eV (2.5%), a wider cell (where the site was the same) by 0.01 eV (1.1%), and more held layers by 0.11 eV (10.4%), where the percentages are of those energies' mean size. By rev-vdW-DF2's static energies this ending would take up more Al even at the film's Al-poor limit, so a lone fragment here binds to a face that would probably be partly covered. The film is taken to be this form of the crystal, though it may grow in another, or be amorphous.", "method": "Plane-wave PAW DFT. rev-vdW-DF2 made the structures and vibrations, from starts that learned potentials proposed, and r²SCAN+rVV10, optB88-vdW and RPBE are single points on those structures. optB88-vdW is close kin to rev-vdW-DF2, so their agreement shows little, and RPBE has no dispersion, so it binds large fragments too weakly. A star marks what is adsorbed. Each fragment is alone in its cell on a clean face, where a film that grows is crowded and rough. Energies are electronic, with no zero-point energy unless they say so. The slab is Al48Cu24, with its lowest 30 atoms held, in a cell of 1.41 nm² by 22.5 Å, with a dipole correction. Its k-mesh is 2×2 shifted for structures and 3×3 shifted for energies, which are extrapolated from a Gaussian smearing of 0.2 eV. Each energy had a search for lower electronic states. rev-vdW-DF2's also tested for a magnet, and the other methods have spin only where it found one. Free molecules and solids were relaxed in rev-vdW-DF2 too, in cells and meshes of their own, and each method has one cutoff for them and the slab. Atoms count as bonded within 1.22 times the sum of their covalent radii plus 0.1 Å, and hollows of different stacking aren't told apart. Wavenumbers are with the slab held still, so by the reduced mass the stretch of a bond to one of its atoms is too low, by up to about half where that atom is much the lighter.", "search": "The learned potential PET-MAD relaxed 40 starts, which were made by docking it at random sites. It then tried 16 changes to the lowest. Another learned potential relaxed 96 more starts. DFT relaxed 6 of the proposed structures.", "known_errors": ["Against 9 binding energies of H, O and small molecules on Ru, Rh and Ir, derived from measurements, the mean absolute error was 0.33 eV (29% of the mean size) in rev-vdW-DF2, 0.49 (43%) in r²SCAN+rVV10, 0.33 (29%) in optB88-vdW and 0.29 (25%) in RPBE. In rev-vdW-DF2, all of them were too strong. RPBE's error is mostly that of NH₃ and two alkanes, which it binds too weakly or not at all. In rev-vdW-DF2, 7 differences between them of over 0.2 eV (0.61 on average) were 25% off, and 100% had the right sign. So rev-vdW-DF2 missed our pass mark (0.2 eV and 25%, with differences under 50% off and 85% right in sign). Trends between faces are barely tested. No measured case had a halogen, a precursor or a large ligand, or was on Mo or a compound.", "In all 26 whole reactions that were checked against tabulated enthalpies (of metal halides, carbonyls and RuO₄), all four methods put the way from the gaseous precursor to the film too far uphill, by a mean 1.6 to 1.9 eV a molecule (47% to 57% of the mean size). Their spread doesn't show this error, and how it's shared among the steps is unknown.", "A random 75 early fragments were searched again, about three times as hard and from another seed. In rev-vdW-DF2 that found a state over 0.1 eV lower (3% of a mean formation energy) in 6 of them, by at most 0.8 eV. The larger ones among them had had about 50 to 65 starts on PET-MAD, where later ones have 112."], "first_starts_that_became_something_else_on_PET-MAD": {"AlH2Cl* + H*": 17, "AlH3* + Cl*": 3, "AlHCl* + 2 H*": 2, "AlH2* + Cl* + H*": 2, "others": 1}, "formation_energy_eV": {"reaction": "Al(solid) + HCl(g) + H2(g) → AlH3Cl*", "rev-vdW-DF2": -1.57, "r²SCAN+rVV10": -1.78, "optB88-vdW": -1.76, "RPBE": -0.9, "range": "0.88 eV, 59% of their mean size (0.21 eV without RPBE)", "signs": "agree"}, "in_rev-vdW-DF2": {"bonded": "Al to 1 Al and 1 Cu; Cl to 1 Al; H to 1 Cu; H to 1 Al", "bonds_to_the_slab_Å": {"Al1–Cu(s)": [2.49], "Al1–Al(s)": [2.94], "Cl2–Al(s)": [2.38], "H3–Cu(s)": [1.61], "H5–Al(s)": [1.81]}, "own_bonds_Å": {"Al1–Cl2": 2.32, "Al1–H3": 1.77, "Al1–H4": 1.58, "Al1–H5": 1.68}, "bader_charge_e": -0.77, "bader_charges_e": {"Al1": 2.18, "Cl2": -0.87, "H3": -0.56, "H4": -0.69, "H5": -0.83}, "work_function_eV": {"clean": 4.6, "with_it": 4.66}, "d_band_centre_of_the_bonded_atoms_when_clean_eV": -3.3, "largest_move_of_a_slab_atom_Å": 0.33, "poses_and_their_eV_above_it_on_the_structures_mesh": [["Al to 1 Al and 1 Cu; H to 1 Al (×2); H to 1 Al and 1 Cu", -0.01], ["Al to 1 Al and 1 Cu; Cl to 1 Al; H to 1 Cu; H to 1 Al", 0.0], ["Al to 2 Al and 1 Cu; H to 1 Al (×2); H to 1 Cu", 0.02], ["Al to 1 Al and 1 Cu; H to 1 Cu; H to 1 Al", 0.06], ["Al to 2 Al and 1 Cu; Cl to 1 Al; H to 1 Al (×2)", 0.09]], "structure_Å": "Al1 0.00 0.00 1.94; Cl2 -1.07 2.05 2.17; H3 -1.48 -0.57 1.15; H4 0.27 -0.72 3.32; H5 1.36 0.75 1.29; Al(s) 1.37 0.86 -0.51; Cu(s) -0.77 -0.79 -0.28; Al(s) -1.92 1.69 -0.03"}, "doubts": ["Some of these results are doubtful; see the notes after them."], "notes_on_the_results": {"doubts": ["In DFT 1 of its 6 starts didn't stay whole, and the lowest of those became AlH2Cl* + H*, so this minimum may be a high and short-lived one, whose energy is no guide to how strongly the face binds it."]}, "run_times": ["a search for a fragment's poses with the learned potential PET-MAD (77 atoms): 259 s on 16 vCPUs (Intel Xeon).", "relaxations with a learned potential, and not DFT (77 atoms): 15 s on one shared H100.", "rev-vdW-DF2 relaxation of a slab, 7 runs (72 to 77 atoms): 53 to 285 s each on 16 vCPUs (AMD EPYC, Intel Xeon).", "rev-vdW-DF2 single point on a slab, with a search for lower electronic states, 4 runs (72 to 77 atoms): 18 to 276 s each on 16 vCPUs (AMD EPYC, Intel Xeon).", "r²SCAN+rVV10 single point on a slab, with a search for lower electronic states, 2 runs (72 to 77 atoms): 115 to 152 s each on 16 vCPUs (AMD EPYC, Intel Xeon).", "optB88-vdW single point on a slab, with a search for lower electronic states, 2 runs (72 to 77 atoms): 28 to 37 s each on 16 vCPUs (AMD EPYC).", "RPBE single point on a slab, with a search for lower electronic states, 2 runs (72 to 77 atoms): 21 to 52 s each on 16 vCPUs (AMD EPYC).", "rev-vdW-DF2 force constants of an adsorbate by finite differences in the DFT code (77 atoms): 954 s on 16 vCPUs (Intel Xeon)."]}